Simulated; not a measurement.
{"step": "W(CO)5* → W(CO)4* + CO*", "face": "tetragonal WSi₂(112)", "about": "Part of a network of reactions for the thermal atomic layer deposition of WSi2 on itself. The slab was cut from the crystal at rev-vdW-DF2's lattice (a = 3.226, c = 7.858 Å), and is 8.4 Å thick, with its lowest 57% of atoms held and Si outermost. In rev-vdW-DF2 it had the lowest surface energy of 19 endings of 9 low-index faces that aren't polar, each in its smallest cell, at chemical potentials midway between those of the film's equilibria with its two neighbouring solids. In rev-vdW-DF2's tests of this slab with Cl, CO and an adatom, a finer k-mesh than the energies' moved an energy of adsorption by up to 0.005 eV (0.3%), a wider cell (where the site was the same) by 0.04 eV (2.4%), and more held layers by 0.09 eV (5.5%), where the percentages are of those energies' mean size. Its outer atoms shift off their symmetric places, in patterns that lie within 0.02 eV a cell of one another. The film is taken to be this form of the crystal, though it may grow in another, or be amorphous.", "method": "Plane-wave PAW DFT in our DFT code. rev-vdW-DF2 made the structures and vibrations, from starts that learned potentials proposed, and r²SCAN+rVV10, optB88-vdW and RPBE are single points on those structures. optB88-vdW is close kin to rev-vdW-DF2, so their agreement shows little, and RPBE has no dispersion, so it binds large fragments too weakly. A star marks what is adsorbed. Each fragment is alone in its cell on a clean face, where a film that grows is crowded and rough. Energies are electronic, with no zero-point energy unless they say so. The slab is W32Si80, with its lowest 64 atoms held, in a cell of 1.66 nm² by 27.5 Å, with a dipole correction. Its k-mesh is 2×2 shifted for structures and 3×3 shifted for energies, which are extrapolated from a Gaussian smearing of 0.2 eV. Each energy had a search for lower electronic states. rev-vdW-DF2's also tested for a magnet, and the other methods have spin only where it found one. Wavenumbers are with the slab held still, so by the reduced mass the stretch of a bond to one of its atoms is too low, by up to about half where that atom is much the lighter. Reactants and products are each at their lowest found, and apart, from runs that aren't among those timed here. Atoms count as bonded within 1.22 times the sum of their covalent radii plus 0.1 Å, and hollows of different stacking aren't told apart.", "search": "The learned potential PET-MAD began 18 scans and 40 guesses with the bonds half made, and refined the lowest, which it also tried at 24 other places. Another learned potential climbed from 32 copies of the lowest tops. DFT tried 3 of the lowest paths, and a lower one may exist. Moves between sites and conformers are taken to be faster than the step. One calculator jumped between all these structures, which is the likely cause of any warning on its trajectory's energy.", "known_errors": ["Against 15 barriers of small molecules on Ru, Rh, Ir and NiAl, derived from measurements (three are those of functionals that match molecular beams, one of them RPBE), the mean absolute error was 0.41 eV (46% of the mean size) in rev-vdW-DF2, 0.50 (55%) in r²SCAN+rVV10, 0.35 (39%) in optB88-vdW and 0.16 (18%) in RPBE. On average rev-vdW-DF2 put the 7 from the gas 0.56 eV (77%) too low, the 5 splittings on the surface 0.29 eV (31%) too low and the 3 recombinations 0.28 eV (22%) too high. In rev-vdW-DF2, 29 differences between them of over 0.2 eV (0.87 on average) were 58% off, and 86% had the right sign. So rev-vdW-DF2 missed our pass mark (0.2 eV and 25%, with differences under 50% off and 85% right in sign). RPBE met it. Trends between faces are barely tested. No measured case had a halogen, a precursor or a large ligand, or was on Mo or a silicide.", "In all 26 whole reactions that were checked against tabulated enthalpies (of metal halides, carbonyls and RuO₄), all four methods put the way from the gaseous precursor to the film too far uphill, by a mean 1.6 to 1.9 eV a molecule (47% to 57% of the mean size). Their spread doesn't show this error, and how it's shared among the steps is unknown.", "A random 162 steps were searched again on PET-MAD alone, about three times as hard and from another seed. In rev-vdW-DF2 its top was over 0.1 eV lower (about 14% of a typical barrier) in 24, and that much higher in 11. Only 10 of the lower ones were converged saddles that lead to the products, and those were at most 0.5 eV lower.", "As a test of the program alone, VASP made r²SCAN+rVV10 single points on the same structures for 1099 steps of smaller fragments without spin. Its barriers differed from our DFT code's by a mean 0.004 eV (0.6% of their mean size), and by at most 0.03."], "outcome": "The top is a saddle that was converged on DFT's forces, with a negative curvature along its mode. DFT relaxations from its two sides gave the structures before and after it. Those could stop at 0.05 eV/Å, so either may be a shelf and no true minimum.", "top_above_the_reactants_eV": {"r²SCAN+rVV10": 0.78, "optB88-vdW": 0.68, "RPBE": 0.35}, "reaction_energy_eV": {"rev-vdW-DF2": -0.48, "r²SCAN+rVV10": -0.35, "optB88-vdW": -0.27, "RPBE": -0.35, "range": "0.21 eV, 58% of their mean size (0.21 eV without RPBE)", "signs": "agree"}, "rates": {"about": "By transition-state theory, at kT/h over the highest in free energy of the top and the two sides, with no tunnelling, diffusion or count of equivalent paths. Where two fragments meet, a constant is per site, and is to be multiplied by both coverages. The adsorbate's atoms vibrate harmonically on a rigid slab, with imaginary modes and those under 50 cm⁻¹ raised to that, which understates the entropy of what is loosely bound.", "°C": [200, 300, 400], "forward": {"rev-vdW-DF2_zero_point_change_to_the_top_eV": -0.01, "rev-vdW-DF2_prefactor_over_the_top_at_300_°C_per_s": "1.9e+13", "log10_rate_constant_per_s": {"rev-vdW-DF2": [6.4, 7.7, 8.6], "r²SCAN+rVV10": [5.0, 6.5, 7.5], "optB88-vdW": [6.1, 7.4, 8.3], "RPBE": [9.6, 10.3, 10.8], "range": [4.6, 3.8, 3.3], "range_without_RPBE": [1.4, 1.2, 1.1]}}, "backward": {"rev-vdW-DF2_zero_point_change_to_the_top_eV": 0.0, "rev-vdW-DF2_prefactor_over_the_top_at_300_°C_per_s": "4.3e+13", "log10_rate_constant_per_s": {"rev-vdW-DF2": [1.6, 3.7, 5.3], "r²SCAN+rVV10": [1.5, 3.7, 5.2], "optB88-vdW": [3.5, 5.3, 6.6], "RPBE": [6.1, 7.5, 8.4], "range": [4.6, 3.8, 3.2], "range_without_RPBE": [2.0, 1.6, 1.4]}}}, "in_rev-vdW-DF2": {"apart": {"W(CO)5*": "W to 1 Si and 1 W; C to 2 Si and 1 W; O to 1 Si", "W(CO)4*": "W to 5 Si and 1 W; C to 2 Si and 1 W; O to 1 Si", "CO*": "C to 1 W"}, "along_the_path": {"before": {"eV_against_the_top_on_the_structures_mesh": -0.53, "parting_W1–C10_Å": 2.25, "bonded": "W to 1 Si and 1 W; C to 1 Si"}, "top": {"eV_against_the_top_on_the_structures_mesh": 0.0, "parting_W1–C10_Å": 2.99, "bonded": "W to 2 Si and 1 W; C to 1 Si"}, "after": {"eV_against_the_top_on_the_structures_mesh": -0.35, "parting_W1–C10_Å": 3.44, "bonded": "W to 3 Si and 1 W; C to 2 Si"}}, "at_the_top": {"bonds_to_the_slab_Å": {"W1–Si(s)": [2.64, 2.85], "W1–W(s)": [3.08], "C10–Si(s)": [1.86]}, "own_bonds_Å": {"W1–C2": 1.98, "C2–O3": 1.16, "W1–C4": 2.03, "C4–O5": 1.17, "W1–C6": 2.0, "C6–O7": 1.16, "W1–C8": 2.06, "C8–O9": 1.16, "C10–O11": 1.17}, "bader_charge_e": -0.78, "bader_charges_e": {"W1": 1.26, "C2": 0.77, "O3": -1.11, "C4": 0.67, "O5": -1.12, "C6": 0.8, "O7": -1.09, "C8": 0.79, "O9": -1.12, "C10": 0.43, "O11": -1.06}, "work_function_eV": {"clean": 4.64, "with_it": 5.14}, "d_band_centre_of_the_bonded_atoms_when_clean_eV": -0.3, "largest_move_of_a_slab_atom_Å": 0.41, "wavenumbers_cm-1": "71i 29 37 59 62 71 79 82 89 95 106 113 135 257 342 378 386 394 408 416 433 454 480 482 513 531 538 561 1867 1881 1939 1948 1999", "structure_Å": "W1 0.00 0.00 1.78; C2 -1.45 -0.93 2.75; O3 -2.32 -1.42 3.34; C4 -1.13 1.66 2.09; O5 -1.73 2.56 2.52; C6 0.78 0.67 3.50; O7 1.21 1.00 4.52; C8 1.13 -1.68 2.16; O9 1.70 -2.61 2.53; C10 2.92 0.65 1.70; O11 3.60 0.52 2.63; W(s) 0.65 -0.34 -1.21; Si(s) -0.29 1.91 -0.31; Si(s) -1.22 -1.57 0.04; Si(s) 2.38 1.18 0.00"}}, "notes": ["Whatever has over nine atoms other than H is in a wider cell than the rest. Each energy is taken against its own cell's clean slab."], "run_times": ["a search for a fragment's poses with the learned potential PET-MAD (123 atoms): 1,311 s on 16 vCPUs (AMD EPYC).", "a search for a step's saddles with the learned potential PET-MAD (123 atoms): 1,556 s on 16 vCPUs (AMD EPYC).", "rev-vdW-DF2 search for a saddle and its ends in our DFT code, with the learned potential PET-MAD choosing the steps, 2 runs (123 atoms): 513 to 6,987 s each on 16 vCPUs (AMD EPYC).", "rev-vdW-DF2 relaxation of a slab in our DFT code (112 atoms): 51 s on 16 vCPUs (AMD EPYC).", "rev-vdW-DF2 single point on a slab in our DFT code, with a search for lower electronic states, 3 runs (112 to 123 atoms): 35 to 368 s each on 16 vCPUs (AMD EPYC).", "r²SCAN+rVV10 single point on a slab in our DFT code, with a search for lower electronic states, 2 runs (112 to 123 atoms): 165 to 297 s each on 16 vCPUs (AMD EPYC).", "optB88-vdW single point on a slab in our DFT code, with a search for lower electronic states, 2 runs (112 to 123 atoms): 110 to 116 s each on 16 vCPUs (AMD EPYC).", "RPBE single point on a slab in our DFT code, with a search for lower electronic states, 2 runs (112 to 123 atoms): 62 to 87 s each on 16 vCPUs (AMD EPYC).", "searches for saddles and their ends with a learned potential, and not DFT (123 atoms): 38 s on one shared H100.", "rev-vdW-DF2 force constants of an adsorbate by finite differences in our DFT code, 2 runs (123 atoms): 953 to 974 s each on 16 vCPUs (AMD EPYC)."]}